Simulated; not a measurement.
{"formula": "Pb4HgCl8", "space_group": "C2/m", "property": "orbital make-up of the electronic states", "method": {"name": "r²SCAN+rVV10, with Löwdin's projections of the states", "program": "our DFT code", "known_error": "In our tests on 61 crystals, our DFT code and VASP agreed within 0.05 eV on a centre and 1 point on a share nine times in ten, but another choice of orbitals often changes a share by 10 to 60% of itself, and typically moves a centre by 0.1 eV, or by 0.3 for an early metal's d and 0.7 for a metal's p."}, "notes": ["Our DFT code projects the states on free atoms' orbitals, made orthogonal by Löwdin's method, and our own script averages over energy, so counts and shares are approximate.", "A shell's centre is the mean energy of the middle 80% of its filled states, over all its element's atoms, and its marks are the means around their 10% and 90% points. Its count includes its share of the bonds, so a formally empty shell has one too.", "Energies are from the valence-band top, and states are counted down to −17 eV. A shell may have gaps between its marks, so its centre is a mean and needn't be a level. Weight in a distant band can pull a mark far out, and the centre too.", "The shares of the highest filled and the lowest empty state are means over any states that are degenerate with them. Those within 0.3 eV can differ, since a flatter band nearby can outweigh that state.", "These states are calculated without spin–orbit coupling, which would split Hg 5d and Pb 6p.", "The remaining notes are on the crystal's structure and ground state.", "Without spin–orbit coupling, the gap in r²SCAN+rVV10 of a halide of Tl or Pb is typically about 10% too narrow.", "With spin–orbit coupling a gap in r²SCAN+rVV10 is usually too narrow, so it needn't be nearer the real one than the gap without."], "caution": "Some of these results are doubtful; see the notes after them.", "structure": {"cell": {"a": 22.122, "b": 4.376, "c": 12.438, "beta": 137.53}, "sites": [["Pb", "4i", 0.1286, 0, 0.3956], ["Pb", "4i", 0.3693, 0, 0.2058], ["Hg", "2a", 0, 0, 0], ["Cl", "4i", 0.0675, 0, 0.8395], ["Cl", "4i", 0.2453, 0, 0.8735], ["Cl", "4i", 0.3187, 0, 0.6805], ["Cl", "4i", 0.4044, 0, 0.4968]], "relaxed_in": "r²SCAN+rVV10", "starting_structure": "a calculated one from the Alexandria database"}, "values": {"filled_shells": {"Pb 6s": {"electrons_per_atom": 2.0, "centre_eV": -6.46, "lower_mark_eV": -8.0, "upper_mark_eV": -1.0}, "Pb 6p": {"electrons_per_atom": 1.3, "centre_eV": null, "lower_mark_eV": null, "upper_mark_eV": -2.1}, "Hg 5d": {"electrons_per_atom": 10.0, "centre_eV": -4.37, "lower_mark_eV": -4.5, "upper_mark_eV": -4.1}, "Cl 3p": {"electrons_per_atom": 5.5, "centre_eV": -2.31, "lower_mark_eV": -4.0, "upper_mark_eV": -1.1}}, "shares_within_0.3_eV_of_the_valence_band_top_percent": {"Cl 3p": 33, "Pb 6p": 6, "Pb 6s": 3, "Hg 5d": 1, "the rest": 58}, "shares_within_0.3_eV_of_the_conduction_band_bottom_percent": {"Pb 6p": 79, "Cl 3p": 8, "the rest": 13}, "shares_of_the_highest_filled_state_percent": {"Cl 3p": 26, "Pb 6p": 3, "Pb 6s": 2, "the rest": 68}, "shares_of_the_lowest_empty_state_percent": {"Pb 6p": 80, "Cl 3p": 6, "the rest": 13}}, "ground_state": {"method": "r²SCAN+rVV10", "program": "our DFT code", "energy_above_hull_meV_per_atom": 105, "magnetic_order": "none"}, "notes_on_the_results": {"notes": ["Part of Pb 6p lies far down, among the s bands, which pull its lower mark down to −14.7 eV, and can pull its centre too, which comes out at −4.74 eV, so neither is given as a value.", "The rest of the states lies in shells that aren't named, such as most elements' outer s, or in no orbital, as between the atoms. At the valence-band top it is so large that the named shells are a poor description. Most metals' empty p shells aren't projected on, so their neighbours' counts and shares take in part of that weight.", "The remaining notes are on the crystal's structure and ground state.", "The crystal's relaxation moved far from the starting structure."]}, "run_times": {"this_property": ["Our DFT code, r²SCAN+rVV10 single point with density of states (13 atoms, 6×6×6 k-mesh, 14×14×14 k-mesh for the density of states): 3.5 min on 16 vCPUs (Intel Xeon)."]}}